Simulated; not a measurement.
{"formula": "Sc2RuZn3", "space_group": "P6_3/mmc", "property": "plasma frequency and Fermi velocity", "method": {"name": "r²SCAN", "program": "The DFT code and BoltzTraP2 26.3.1", "known_error": "In our tests on 28 metals, its plasma frequencies missed the measured ones by 13% in the median and were mostly too high, most of all in the magnets Fe and FeSn, at 1.7 and 2.6 times the measured."}, "notes": ["BoltzTraP2 interpolated the bands from 3888 irreducible k-points. The sums over the Fermi surface are at 300 K, without spin–orbit coupling. The plasma frequency is Drude's, unscreened. All electrons are taken to have one mean free path λ, which isn't calculated. Correlations that make electrons heavier are left out."], "caution": "The crystal's structure or ground state is in some doubt; see the notes after the results.", "structure": {"cell": {"a": 5.055, "c": 8.777}, "sites": [["Sc", "4f", "1/3", "2/3", 0.0537], ["Ru", "2a", 0, 0, 0], ["Zn", "6h", 0.8332, 0.6664, 0.25]], "relaxed_in": "r²SCAN", "starting_structure": "a calculated one from the Alexandria database"}, "values": {"plasma_frequency_eV": 3.89, "rms_fermi_velocity_1e5_m_per_s": 3.67, "resistivity_times_mean_free_path_1e-16_ohm_m2": 12.6, "lowest_plasma_frequency_eV": 3.72, "highest_plasma_frequency_eV": 4.22, "resistivity_times_mean_free_path_along_best_axis_1e-16_ohm_m2": 10.3, "resistivity_times_mean_free_path_along_worst_axis_1e-16_ohm_m2": 14.2}, "ground_state": {"method": "r²SCAN", "program": "dft", "energy_above_hull_meV_per_atom": 36, "magnetic_order": "none"}, "notes_on_the_results": {"notes": ["The plasma frequency is 3.72 eV in the ab plane and 4.22 along c, with a root mean square of 3.89. On their own k-mesh, these sums have 0.70 states per eV and atom at the Fermi level.", "The resistivity times λ is 14.2 × 10⁻¹⁶ Ω m² in the ab plane and 10.3 along c, with a harmonic mean of 12.6.", "The remaining notes are on the crystal's structure and ground state.", "Another structure of this formula, one from Alexandria in space group R-3m, lies 30 meV per atom below the crystal."]}, "run_times": {"this_property": ["r²SCAN single point with band energies (12 atoms, 320 k-points, bands at 48 k-points): 45 s on 4 vCPUs (Intel Xeon).", "r²SCAN single point with band energies, 12 runs (12 atoms, 320 k-points): from 10 s (bands at 105 k-points) to 47 s (bands at 1,296 k-points) on 16 vCPUs (Intel Xeon), summing to 5.3 min.", "BoltzTraP2, band interpolation and Boltzmann transport, 5 runs (12 atoms, 7 bands): from 3 s (48 irreducible k-points) to 23 s (1,397 irreducible k-points) on 4 vCPUs (AMD EPYC), summing to 39 s.", "BoltzTraP2, band interpolation and Boltzmann transport (12 atoms, 7 bands, 3,888 irreducible k-points): 2.4 min on 32 vCPUs (AMD EPYC).", "Together these used 2.8 vCPU-hours."]}}